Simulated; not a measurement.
{"series": "Zr(CH2)(CH3)Cp2* (Cp is cyclopentadienyl, C5H5), on the clean faces of conductors", "what_changes": "the face", "about": "These values are gathered from the members' own records, and the series may have further members that aren't given here. A pair of members is compared in the methods that have both. The methods disagree on it if two put it in opposite orders, each by more than any stated margin, and it's otherwise too close to tell if one is within that margin. Signs are counted likewise. A percentage is null where the mean size is within the margin. Agreement between methods doesn't show that they're right.", "quantities": [{"quantity": "the energy of Zr(solid) + 12 CH4(g) → Zr(CH2)(CH3)Cp2* + 16.5 H2(g), in eV", "methods_and_checks": ["Plane-wave PAW DFT. rev-vdW-DF2 made the structures and vibrations, from starts that learned potentials proposed, and r²SCAN+rVV10, optB88-vdW and RPBE are single points on those structures. optB88-vdW is close kin to rev-vdW-DF2, so their agreement shows little, and RPBE has no dispersion, so it binds large fragments too weakly. A star marks what is adsorbed. Each fragment is alone in its cell on a clean face, where a film that grows is crowded and rough. Energies are electronic, with no zero-point energy unless they say so. Against 9 binding energies of H, O and small molecules on Ru, Rh and Ir, derived from measurements, the mean absolute error was 0.33 eV (29% of the mean size) in rev-vdW-DF2, 0.49 (43%) in r²SCAN+rVV10, 0.33 (29%) in optB88-vdW and 0.29 (25%) in RPBE. In rev-vdW-DF2, all of them were too strong. RPBE's error is mostly that of NH₃ and two alkanes, which it binds too weakly or not at all. In rev-vdW-DF2, 7 differences between them of over 0.2 eV (0.61 on average) were 25% off, and 100% had the right sign. So rev-vdW-DF2 missed our pass mark (0.2 eV and 25%, with differences under 50% off and 85% right in sign). Trends between faces are barely tested. No measured case had a halogen, a precursor or a large ligand, or was on Mo or a compound. In all 26 whole reactions that were checked against tabulated enthalpies (of metal halides, carbonyls and RuO₄), all four methods put the way from the gaseous precursor to the film too far uphill, by a mean 1.6 to 1.9 eV a molecule (47% to 57% of the mean size). Their spread doesn't show this error, and how it's shared among the steps is unknown."], "members": [{"member": "D0₂₃-ZrAl₃(110)", "rev-vdW-DF2": 9.67, "r²SCAN+rVV10": 10.85, "optB88-vdW": 9.41, "RPBE": 12.53}, {"member": "ZrSi₂(021)", "rev-vdW-DF2": 9.31, "r²SCAN+rVV10": 10.44, "optB88-vdW": 9.03, "RPBE": 12.47}], "agreement": {"margin": 0.05, "all methods but RPBE": {"on_each_member's_sign": {"agree": 2, "disagree": 0}, "on_each_pair's_order": {"agree": 1, "disagree": 0}}, "all methods": {"on_each_member's_sign": {"agree": 2, "disagree": 0}, "on_each_pair's_order": {"agree": 1, "disagree": 0}}, "r²SCAN+rVV10 against rev-vdW-DF2": {"on_each_member's_sign": {"agree": 2, "disagree": 0}, "on_each_pair's_order": {"agree": 1, "disagree": 0}, "mean_difference": 1.15, "mean_absolute_difference_as_percent_of_the_mean_size": 12.2, "mean_absolute_difference_in_changes_between_members_as_percent_of_their_mean_size": 13.9}, "optB88-vdW against rev-vdW-DF2": {"on_each_member's_sign": {"agree": 2, "disagree": 0}, "on_each_pair's_order": {"agree": 1, "disagree": 0}, "mean_difference": -0.27, "mean_absolute_difference_as_percent_of_the_mean_size": 2.8, "mean_absolute_difference_in_changes_between_members_as_percent_of_their_mean_size": 5.6}, "RPBE against rev-vdW-DF2": {"on_each_member's_sign": {"agree": 2, "disagree": 0}, "on_each_pair's_order": {"agree": 1, "disagree": 0}, "mean_difference": 3.01, "mean_absolute_difference_as_percent_of_the_mean_size": 31.7, "mean_absolute_difference_in_changes_between_members_as_percent_of_their_mean_size": 83.3}}}]}